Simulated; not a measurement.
{"property": "formation energy and charge levels of a defect in a 2D semiconductor or insulator", "host": "monolayer WS₂ (2H)", "formula": "WS2", "defect": "an adatom of Bi", "symbol": "Bi_ad", "series": ["Adatoms on monolayer WS₂, with what is put in changing", "Monolayers with Bi as an adatom, with the host changing", "Bi_ad in monolayer WS₂, with the biaxial strain changing"], "method": "Plane-wave PAW DFT in our DFT code, on a free-standing monolayer that repeats only in its plane, with no symmetry and no vibrations. r²SCAN+rVV10 made 94 rough relaxations in a cell of 48 sites at one k-point, from different sites, remade bonds, random moves and net spins, and from the lowest neutral shapes among 120 relaxations in the learned potential PET-MAD and in another. r²SCAN+rVV10 relaxed the lowest few at each charge in the main cell of 108 sites at Γ, and HSE06, which has no dispersion here, relaxed the lowest few of those, and each charge's shape at the next. r²SCAN+rVV10 also tried HSE06's lowest. rev-vdW-DF2 relaxed only r²SCAN+rVV10's lowest, or failing that HSE06's. Each of these three functionals has its own lattice, which is held. Forces were brought under 0.025 eV/Å. The charges from −2 to +2 were tried. The screened hybrid is a single point on HSE06's structure. It is r²SCAN with a share of exact exchange that follows the sheet's calculated screening, from 7% at short range to 100% at long range. Spin–orbit coupling is only in the values that name it, which are single points with any moment along the normal. Each listed charge's lowest state in the main cell was tested by our DFT code's search for lower electronic states. A charged cell is corrected to a lone defect by our own form of the dielectric-slab correction (after Komsa and others, Phys. Rev. X 4, 031044), with r²SCAN+rVV10's static polarisabilities and the far atoms' potentials.", "lab_check_and_known_error": "This kind missed its lab check for levels, sites and ionisation energies, and passed it for the type of doping. The levels were measured by tunnelling in Mo and W dichalcogenides on substrates, while these sheets are free, and are themselves uncertain by 0.1 to 0.35 eV. With spin–orbit shifts added, HSE06's one-electron levels missed 21 measured depths by 0.30 eV on average (14% of the gap, against a mark of 10%), mostly by being shallower, and ordered 87% of clearly different pairs rightly. Its charge transition levels missed 12 by 0.29 eV (15%), the screened hybrid's by 0.27 (14%), and both ordered only 55% rightly. HSE06 had the measured type of doping in 24 of 26 cases, and the site, shape or spin in 10 of 14, some of them measured on thicker crystals, and two hosts' ionisation energies missed by 3% on average. Before doubtful measurements were set aside those were 25 of 29, 10 of 15 and, for three hosts, 6%. No formation energy was checked against a measurement. In r²SCAN+rVV10, and mostly in Mo and W dichalcogenides, a cell about twice as large moved formation energies and levels by 0.02 eV on average (under 1% of the mean energy or gap), though a shallow carrier's can move by 0.2. In that functional VASP repeated 49 formation energies to 0.02 eV on average (0.7% of their mean size), and 99 levels to under 0.01 eV (0.3% of the gap). In 59 cases from across this kind, a search with three times the starts found an HSE06 state that was over 0.1 eV lower (4% of a typical gap) at 10 of 195 charges, by up to 0.85 eV, though at none in a Mo or W dichalcogenide.", "definitions": "A defect counts as named while its guests stay near their sites and no other atom leaves its own by most of a bond. Other defects of the same atoms, such as swaps, weren't searched in full. Charge transition levels are thermodynamic, between the lowest shapes and spins found at each charge, and include the weakly screened energy of charging a sheet in vacuum. Of the band gaps, only the screened hybrid's and G₀W₀'s have that energy too, so a level just beyond another method's edge (a negative depth) can be inside a free sheet's gap. The screened hybrid's depths can be a few tenths of an eV too large, as its gap is mostly wider than G₀W₀'s and lacks spin–orbit coupling. A substrate or a dielectric would narrow the gap, and make donors and acceptors shallower. A carrier spreads over the cell if its mean weight on the outer half of the atoms is over 60% of that on all. A charge that is only such a carrier isn't counted, and a method that doesn't hold a charge has no value for its levels. A defect that is positive at mid-gap acts as a donor, and one that is negative as an acceptor, while a neutral one may still be a deep trap. There two charges are given where a level lies within 0.1 eV, and a neutral defect's spread carrier counts as given up. The screening length is 2π times the in-plane polarisability. One-electron levels are Kohn–Sham eigenvalues above that method's valence band, aligned by the far atoms with no charge correction. They're among the ten bands on either side of the last filled one, less those that spread over the cell. Without spin or spin–orbit coupling each holds two electrons. HSE06's solid reservoirs have r²SCAN+rVV10's cells, which are scaled to its own minimum unless they hold layers, chains or molecules. In a limit that is rich in one of the host's elements, the monolayer sets the other's, and no further compound is considered. A method in which the monolayer is unstable against its elements has no such limits. Heights count from the bent sheet, and nearest atoms are in Å from the defect's middle, with z along the normal. Moments are Hirshfeld's. A small v is a vacancy.", "notes": ["Bi_ad(+1) ended with other moments in r²SCAN+rVV10 with spin–orbit coupling than it started with.", "Bi_ad(0) is counted, in r²SCAN+rVV10 and the runs that start from it, with another shape. There: One Bi lies 3.12 Å beyond the sheet's outer plane of atoms, in a hollow, with 3 S at 3.62 Å. No covalent bond's length joins the Bi to the sheet.", "At the charge +2, HSE06 didn't hold a further hole at the defect.", "In HSE06 the level to the charge -1 lies well inside the conduction band, and isn't listed.", "At the charge -2, r²SCAN+rVV10 didn't hold a further electron at the defect."], "host_values": {"lattice_constants_Å": {"HSE06": [3.159], "r²SCAN+rVV10": [3.17], "rev-vdW-DF2": [3.173]}, "bonds_in_HSE06_Å": {"W–S": [2.4]}, "band_gap_eV": {"HSE06": 2.36, "screened hybrid": 2.93, "r²SCAN+rVV10": 1.97, "rev-vdW-DF2": 1.86, "r²SCAN+rVV10 with spin–orbit coupling": 1.71, "G₀W₀ from r²SCAN, on HSE06's structure": 2.7}, "valence_band_from_the_vacuum_eV": {"HSE06": -6.11, "screened hybrid": -6.43, "r²SCAN+rVV10": -5.95, "rev-vdW-DF2": -5.93, "r²SCAN+rVV10 with spin–orbit coupling": -5.72}, "static_screening_length_in_r²SCAN+rVV10_Å": 37.7, "formation_energy_eV_per_formula_unit": {"HSE06": -2.74, "r²SCAN+rVV10": -2.55, "rev-vdW-DF2": -2.49}}, "formation_energy_when_neutral_eV": {"caution": "Some of these results are doubtful; see the notes after them.", "from solid Bi (R-3m)": {"HSE06": 2.26, "r²SCAN+rVV10": 2.27, "rev-vdW-DF2": 2.45}, "notes_on_the_results": {"caution": ["At the charge 0, r²SCAN+rVV10 has another shape or spin than HSE06, and rev-vdW-DF2 starts from that."]}}, "energy_released_as_the_free_neutral_atom_joins_the_sheet_eV": {"HSE06": 0.04, "r²SCAN+rVV10": 0.28, "rev-vdW-DF2": 0.34}, "charge_with_the_Fermi_level_at_mid_gap": {"HSE06": "0", "screened hybrid": "0", "r²SCAN+rVV10": "0", "rev-vdW-DF2": "0"}, "charges_stable_within_the_gap": {"HSE06": [1, 0], "screened hybrid": [1, 0]}, "charge_transition_levels": [{"transition": "(+1/0)", "caution": "Some of these results are doubtful; see the notes after them.", "from_the_vacuum_eV": {"HSE06": -5.56, "screened hybrid": -5.58, "r²SCAN+rVV10": -5.52, "rev-vdW-DF2": -5.51, "r²SCAN+rVV10 with spin–orbit coupling": -5.48}, "above_the_valence_band_eV": {"HSE06": 0.56, "screened hybrid": 0.85, "r²SCAN+rVV10": 0.44, "rev-vdW-DF2": 0.42, "r²SCAN+rVV10 with spin–orbit coupling": 0.24}, "below_the_conduction_band_eV": {"HSE06": 1.8, "screened hybrid": 2.08, "r²SCAN+rVV10": 1.54, "rev-vdW-DF2": 1.44, "r²SCAN+rVV10 with spin–orbit coupling": 1.47}, "notes_on_the_results": {"caution": ["At the charge 0, r²SCAN+rVV10 has another shape or spin than HSE06, and rev-vdW-DF2 starts from that."]}}], "agreement_of_the_methods": "HSE06, r²SCAN+rVV10 and rev-vdW-DF2 agree on the sign of the formation energy from the elements, and span 0.19 eV, or 8% of the largest. HSE06, screened hybrid, r²SCAN+rVV10 and rev-vdW-DF2 agree on its charge at mid-gap. From the vacuum, the 4 functionals' (+1/0) levels span 0.07 eV, or 3% of HSE06's gap.", "states": [{"charge": 1, "method": "HSE06", "net_spin_μB": 2, "structure": "One Bi lies 2.56 Å beyond the sheet's outer plane of atoms, in line with a site of S along the normal, with 1 S at 2.60 Å.", "largest_moments_μB": ["Bi 1.79"], "Bader_charges_e": ["Bi +0.67"], "one_electron_levels_in_the_gap_eV": {"HSE06": ["1.68: up, empty, 48% on Bi, 31% on S, 21% on W", "1.38 (×2): down, empty, 73% on Bi, 17% on S, 10% on W", "2.09: down, empty, 38% on Bi, 34% on S, 28% on W"], "r²SCAN+rVV10 with spin–orbit coupling": ["0.41 (×2): empty", "1.51 (×2): empty"]}, "charge_correction_eV": 1.01, "nearest_atoms": ["Bi 0.00 0.00 4.13", "S 0.01 0.01 1.52", "S -3.16 0.00 1.57", "S -1.57 -2.74 1.57", "S -1.57 2.76 1.57", "S 1.60 -2.74 1.57", "S 1.60 2.76 1.57", "S 3.19 0.00 1.57"]}, {"charge": 0, "method": "HSE06", "net_spin_μB": 3, "structure": "One Bi lies 3.57 Å beyond the sheet's outer plane of atoms, in a hollow, with 3 S at 4.01 Å. No covalent bond's length joins the Bi to the sheet.", "largest_moments_μB": ["Bi 2.83"], "Bader_charges_e": ["Bi +0.05"], "one_electron_levels_in_the_gap_eV": {"HSE06": ["0.29 (×2): up, filled, 95% on Bi", "0.46: up, filled, 80% on Bi, 12% on S, 8% on W"], "r²SCAN+rVV10 with spin–orbit coupling": ["0.18: filled", "0.97: filled"]}, "nearest_atoms": ["Bi 0.00 0.00 5.14", "S 0.00 -1.82 1.56", "S 1.58 0.91 1.56", "S -1.58 0.91 1.56", "S 3.16 -1.82 1.56", "S 0.00 3.65 1.56", "S -3.16 -1.82 1.56"], "next_states_found": [{"higher_by_eV": {"HSE06": 0.41}, "net_spin_μB": 1, "structure": "One Bi lies 2.53 Å beyond the sheet's outer plane of atoms, in line with a site of S along the normal, with 1 S at 2.55 Å."}]}], "lowest_neutral_shapes_of_the_search": [{"method": "r²SCAN+rVV10, roughly, in the small cell", "above_the_lowest_eV": 0.0, "net_spin_μB": 3, "structure": "One Bi lies 3.12 Å beyond the sheet's outer plane of atoms, in a hollow, with 3 S at 3.60 (×2) and 3.63 Å. No covalent bond's length joins the Bi to the sheet."}, {"method": "r²SCAN+rVV10, roughly, in the small cell", "above_the_lowest_eV": 0.32, "net_spin_μB": 1, "structure": "One Bi lies 2.51 Å beyond the sheet's outer plane of atoms, in line with a site of S along the normal, with 1 S at 2.53 Å."}, {"method": "r²SCAN+rVV10, roughly, in the small cell", "above_the_lowest_eV": 0.48, "net_spin_μB": 1, "structure": "One Bi lies 2.85 Å beyond the sheet's outer plane of atoms, in a hollow, with 3 S at 3.35 and 3.40 (×2) Å."}], "run_times": ["r²SCAN+rVV10 single point in our DFT code (48 atoms): 13 s on 4 vCPUs (AMD EPYC).", "r²SCAN+rVV10 rough relaxations of the search, up to eight in turn, in our DFT code, 19 runs (49 atoms): 44 to 5,557 s each on 4 vCPUs (AMD EPYC, Intel Xeon).", "relaxations with a learned potential, and not DFT (49 atoms): 3 s on one shared H100.", "relaxations with the learned potential PET-MAD, and not DFT (49 atoms): 53 s on 16 vCPUs (Intel Xeon).", "r²SCAN+rVV10 single point in our DFT code, 5 runs (108 to 109 atoms): 21 to 50 s each on 16 vCPUs (AMD EPYC).", "r²SCAN+rVV10 relaxation in our DFT code, 11 runs (109 atoms): 37 to 10,325 s each on 16 vCPUs (AMD EPYC, Intel Xeon).", "HSE06 single point in our DFT code (108 atoms): 15 s on one H200.", "HSE06 relaxation in our DFT code, 9 runs (109 atoms): 13 to 33 s each on one H200.", "HSE06 search for a lower electronic state in our DFT code, 3 runs (109 atoms): 22 to 44 s each on one H200.", "r²SCAN+rVV10 search for a lower electronic state in our DFT code, 3 runs (109 atoms): 101 to 214 s each on 16 vCPUs (AMD EPYC).", "screened hybrid single point in our DFT code (108 atoms): 20 s on one H200.", "screened hybrid single point with a search for a lower electronic state in our DFT code, 3 runs (109 atoms): 34 to 64 s each on one H200.", "rev-vdW-DF2 single point in our DFT code (108 atoms): 19 s on 16 vCPUs (AMD EPYC).", "rev-vdW-DF2 relaxation with a search for a lower electronic state in our DFT code, 3 runs (109 atoms): 43 to 86 s each on 16 vCPUs (AMD EPYC).", "r²SCAN+rVV10 spin–orbit single point in our DFT code (108 atoms): 9 s on one H200.", "r²SCAN+rVV10 spin–orbit single point with a search for a lower electronic state in our DFT code, 3 runs (109 atoms): 19 to 54 s each on one H200."]}